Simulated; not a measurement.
{"formula": "Ca2NiRh3Si4", "space_group": "P-4m2", "property": "magnetic ground state among collinear orders", "method": {"name": "r²SCAN", "program": "dft", "known_error": "On metals of V to Ni other than oxides and halides in our tests, it told rightly whether a magnet has a net moment or is an antiferromagnet in 82 of 96, made strong magnets' net moments 14% too large on average, and gave moments to 13 of 22 that have no magnetic order. Its competing phases and elements may have used any of our builds. Put on one zero, their energies agreed within 0.13 meV per atom in nine of ten, but about one magnetic run in fifty ended in another state."}, "notes": ["The moments are spins alone, and a site's is that within a sphere whose radius is about 0.4 of its atom's shortest bond.", "A label such as Rh1 counts that element's sites, in the structure's order.", "Plain r²SCAN's moments in the antiferromagnetic metals that we tested were about right where the measured ones are large, but 1 to 2 μB too high where those are about 2 μB or less. Plain r²SCAN also gives moments, small or large, to many metals that have no magnetic order."], "caution": "Some of these results are doubtful; see the notes after them.", "values": {"magnetic_order": "antiferromagnetic", "kind_of_order_is_decided_in_this_method": false, "net_moment_μB_per_formula_unit": 0.0, "site_moments_μB": {"Ni": [0.22, -0.22], "Rh1": [0.1, -0.1]}, "list_of_orders": [{"order": "parallel spins", "energy_meV_per_magnetic_atom": 0}, {"order": "the ground state's order (spins opposed in none of the Ni–Ni pairs at 4.04 Å and all at 10.00 Å)", "energy_meV_per_magnetic_atom": 0.5}, {"order": "spins opposed in all of the Ni–Ni pairs at 4.04 Å and none at 10.00 Å", "energy_meV_per_magnetic_atom": 6.1}, {"order": "no moments", "energy_meV_per_magnetic_atom": 9.6}]}, "structure": {"cell": {"a": 4.047, "c": 9.95}, "sites": [["Ca", "2g", 0, 0.5, 0.2491], ["Ni", "1a", 0, 0, 0], ["Rh", "1b", 0.5, 0.5, 0], ["Rh", "2g", 0, 0.5, 0.6303], ["Si", "1c", 0.5, 0.5, 0.5], ["Si", "1d", 0, 0, 0.5], ["Si", "2g", 0, 0.5, 0.8767]], "relaxed_in": "r²SCAN", "starting_structure": "a calculated one from the Alexandria database"}, "ground_state": {"method": "r²SCAN", "program": "dft", "energy_above_hull_meV_per_atom": 108}, "notes_on_the_results": {"notes": ["By their coarse meshes of k-points, the list's energies can be several meV off.", "The magnetic order is undecided, since the lowest states are too close to rank with confidence. One of them has a net moment of 0.3 μB per formula unit, and the values are for another. Spins are parallel out to 9.05 Å, and opposed in all of the Ni–Ni pairs at 9.95 Å and in all at 10.74 Å. The spins form alternating (001) layers, 9.9 Å apart. DFT often gives a metal weak moments that the real one lacks, so this one's may not be real.", "This is the lowest state found from seven collinear starts. The list's distances and energies, per Ni, are from rougher runs with fewer k-points, on the structure relaxed from parallel spins. With the two compared states relaxed and with the full k-points, this state lies 1.4 meV per Ni below parallel spins."]}}